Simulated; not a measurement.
{"formula": "LaAg3Ga", "space_group": "Cmcm", "property": "orbital make-up of the electronic states", "method": {"name": "r²SCAN, with Löwdin's projections of the states", "program": "our DFT code", "known_error": "In our tests on 61 crystals, our DFT code and VASP agreed within 0.05 eV on a centre and 1 point on a share nine times in ten, but another choice of orbitals often changes a share by 10 to 60% of itself, and typically moves a centre by 0.1 eV, or by 0.3 for an early metal's d and 0.7 for a metal's p."}, "notes": ["Our DFT code projects the states on free atoms' orbitals, made orthogonal by Löwdin's method, and our own script averages over energy, so counts and shares are approximate.", "A shell's centre is the mean energy of the middle 80% of its filled states, over all its element's atoms, and its marks are the means around their 10% and 90% points. Its count includes its share of the bonds, so a formally empty shell has one too.", "Energies are from the Fermi level, and states are counted down to −12 eV, or −17 for La 5d, Ga 4s and Ga 4p. A shell may have gaps between its marks, so its centre is a mean and needn't be a level. Weight in a distant band can pull a mark far out, and the centre too.", "Densities of states are of both spins, and are converged to about 5%, except beside narrow peaks and in dips. Those at the Fermi level are averaged over about 0.1 eV, so beside a steep edge they take in its tail.", "The rest of the states lies in shells that aren't named, such as most elements' outer s, or in no orbital, as between the atoms. Most metals' empty p shells aren't projected on, so their neighbours' counts and shares take in part of that weight.", "The d shell of La is wide enough to take in part of the neighbours' states, so its weight in the filled states and at the Fermi level can be too high.", "The f shell of La is empty in the free atom, so its count is mixed in from other states, and its weight in the filled states and at the Fermi level depends much on the projection."], "structure": {"cell": {"a": 5.995, "b": 11.79, "c": 6.158}, "sites": [["La", "4c", 0, 0.2517, 0.25], ["Ag", "4c", 0, 0.6494, 0.25], ["Ag", "8e", 0.2483, 0, 0], ["Ga", "4c", 0, 0.8685, 0.25]], "relaxed_in": "r²SCAN", "starting_structure": "a calculated one from the Alexandria database"}, "values": {"filled_shells": {"La 5d": {"electrons_per_atom": 2.1, "centre_eV": -2.18, "lower_mark_eV": -6.1, "upper_mark_eV": -0.2}, "La 4f": {"electrons_per_atom": 0.1, "centre_eV": -1.71, "lower_mark_eV": -5.4, "upper_mark_eV": -0.1}, "Ag 4d": {"electrons_per_atom": 9.8, "centre_eV": -5.03, "lower_mark_eV": -6.0, "upper_mark_eV": -3.9}, "Ga 4s": {"electrons_per_atom": 1.3, "centre_eV": -6.54, "lower_mark_eV": -8.0, "upper_mark_eV": -2.1}, "Ga 4p": {"electrons_per_atom": 2.6, "centre_eV": -2.25, "lower_mark_eV": -5.4, "upper_mark_eV": -0.3}}, "states_at_the_fermi_level_per_eV_per_atom": 0.5, "mean_states_per_eV_per_atom_in_ranges_from_the_fermi_level": {"−1.5 to 0 eV": 0.47, "−0.3 to 0 eV": 0.54, "0 to 0.3 eV": 0.58, "0 to 1.5 eV": 0.6}, "shares_at_the_fermi_level_percent": {"La 5d": 39, "Ga 4p": 26, "Ag 4d": 7, "La 4f": 4, "Ga 4s": 2, "the rest": 21}, "states_at_the_fermi_level_per_eV_per_atom_of_its_element": {"La 5d": 0.98, "La 4f": 0.11, "Ag 4d": 0.062, "Ga 4s": 0.056, "Ga 4p": 0.65}}, "ground_state": {"method": "r²SCAN", "program": "our DFT code", "energy_above_hull_meV_per_atom": 81, "magnetic_order": "none"}, "notes_on_the_results": {"notes": ["Within 1.5 eV of the Fermi level the density of states, per eV and atom and averaged over about 0.1 eV, is highest (0.77) at +0.75 eV. Within 1.5 eV of the Fermi level it is lowest (0.29) at the lower end of that range."]}, "run_times": {"this_property": ["Our DFT code, r²SCAN single point with density of states (10 atoms, 294 k-points, 1,584-point k-mesh for the density of states): 49 s on 16 vCPUs (Intel Xeon)."]}}